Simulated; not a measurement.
{"property": "adsorption energy", "adsorbate": "ZrI4", "adsorbate_name": "zirconium tetraiodide", "adsorbate_formula": "I4Zr", "surface": "bare Cu(111)", "series": ["Adsorption of compounds of Zr on bare Cu(111), changing the ligands", "Adsorption of the compounds MI4 on bare Cu(111), changing the central atom M", "Adsorption of ZrI4 on the metals, nitrides and oxides that meet in selective deposition, changing the surface"], "definition": "The energy of the slab with one adsorbate, less those of the relaxed clean slab and the free adsorbate, so that a negative one means binding. It has no zero-point, thermal or spin–orbit term.", "method": "Plane-wave PAW DFT, with a dipole correction and Gaussian smearing of 0.2 eV, extrapolated to none. r²SCAN+rVV10 relaxed the slabs at a cutoff of 570 eV with a shifted 2×2 mesh, and their energies are single points with a shifted 4×4 mesh. rev-vdW-DF2 and vdW-DF2 each relaxed the lowest structure and its references again, with no search of its own (so a looser form may be lower in it) and with the slab scaled to its own lattice, at 510 eV (570 for vdW-DF2). The free adsorbate is in a box, at Γ with 0.01 eV of smearing. The DFT code's cutoffs are the middle of a smooth edge, and its single points have its search for lower electronic states. The slab's runs have no spin.", "slab": "The slab was cut from the bulk crystal, with 4 atomic layers. The lowest 2 are held at the bulk's places. Its cell has 64 Cu, and one adsorbate on one side, which is 1.14 per nm².", "search": "The learned potential PET-MAD with D3 and another learned potential proposed poses from 208 starts and 48 further moves. DFT took a few steps in 10 trials, and went on to relax 2. The search was for the whole molecule, and didn't look for its reactions, whose products may lie much lower. Starts were put in contact, so a barrier may lie between the gas and a structure here.", "known_errors": "Against 16 measured energies of NH₃ and small organic molecules on Cu, Ag, Au and Pt, r²SCAN+rVV10 failed our check. It missed them by 0.22 eV on average (31% of their mean), always binding too strongly, and changes between like cases by 0.22 eV (42%). The other methods' errors in the energies were 11% in rev-vdW-DF2, 34% in vdW-DF2 and 55% in RPBE (4 cases). None of those adsorbates had Zr. Against the RPA on its own structures, on Cu, Ru, Mo and TiN, r²SCAN+rVV10 bound molecules more strongly by 0.42 eV on average (44%, in 38 cases), and atoms and radicals by 0.45 eV (12%, in 17). rev-vdW-DF2 did so by 21% and 13%. In 70 random cases, two searches that were at least as thorough as this one differed by over 0.05 eV in five (by up to 1.2 eV, or about 50%), and in a sixth only one of them found a minimum with the molecule whole. So a lower structure is missed in a few per cent or more. In 25 cases, 1.3 to 2 times the area moved the energy by 0.02 eV on average (1%), and 0.19 at most. On ten metallic faces two more held layers moved CO's and O's energies by 0.06 eV on average (2%), and by 0.13 at most.", "adsorption_energy_eV": {"r²SCAN+rVV10": -3.08, "rev-vdW-DF2": -2.44, "vdW-DF2": -0.85}, "agreement": "The 3 functionals agree on the sign. They span 2.23 eV, or 72% of r²SCAN+rVV10's value.", "log10_of_the_desorption_rate_per_s": {"about": "Only an estimate, which takes the binding energy for the barrier. Its prefactor of 1e16 per second is assumed, and could be off by two or three powers of ten. Each 0.1 eV of error in the energy is about another, and r²SCAN+rVV10 mostly binds too strongly, so the true rate is probably higher, and may lie outside the range. A reaction may come first.", "150 °C": {"r²SCAN+rVV10": -21, "range_over_the_functionals": [-21, 6]}, "300 °C": {"r²SCAN+rVV10": -11, "range_over_the_functionals": [-11, 9]}}, "in_r²SCAN+rVV10": {"geometry": {"about": "A bond here is a distance within 0.4 Å of the sum of two covalent radii, or 0.3 Å with H.", "binding": "Its Zr is bonded to 3 Cu of the surface; 2 of its I are each bonded to 1 Cu of the surface; 2 of its I are each bonded to 3 Cu of the surface.", "bonds_to_the_surface": {"adsorbate Zr (which had bonds to 4 I) to surface Cu": {"ang": [2.4, 3.23, 3.23], "bond_index_ICOBI": [0.59, 0.13, 0.13]}, "adsorbate I (which had bonds to 1 Zr) to surface Cu": {"ang": [2.7, 2.7, 2.87, 2.88, 2.88, 2.89, 2.91, 2.93], "bond_index_ICOBI": [0.15, 0.15, 0.1, 0.1, 0.09, 0.09, 0.09, 0.09]}}, "height_of_its_lowest_Zr_over_the_outermost_Cu_ang": 2.16, "its_most_changed_bonds_free_and_adsorbed_ang": {"I–Zr": [[2.685, 2.936], [2.685, 2.93], [2.685, 2.873], [2.685, 2.871]]}, "largest_move_in_the_slab_but_for_H_ang": {"Cu": 0.24}, "shortest_distance_to_its_periodic_images_ang": 4.47}, "parts_of_the_energy_eV": {"straining_the_slab": 0.25, "straining_the_adsorbate": 2.48, "between_its_periodic_images_without_the_slab": -0.07, "joining_the_two_in_those_shapes": -5.74}, "rVV10's_term_within_the_whole_eV": -1.1, "bader_charges_e": {"net_on_the_adsorbate's_atoms": -0.11, "at_its_closest_bonds_before_and_after": {"adsorbate Zr (which had bonds to 4 I)": [1.96, 1.74], "adsorbate I (which had bonds to 1 Zr)": [-0.49, -0.48], "surface Cu": [-0.03, -0.4]}}, "dipole_of_the_free_adsorbate_debye": 0.0, "work_function_clean_and_covered_eV": [4.93, 4.38], "d_band_centre_of_the_clean_site_from_the_fermi_level_eV": {"Cu": -2.61}, "vibrations": {"about": "Harmonic and unscaled. The slab is fixed but for atoms bonded to the adsorbate (unless 6.5 or more times as heavy as their partner), so some modes are partly the slab's. The zero-point change is with all of it fixed. The adsorbed list has only modes with over 12% of their kinetic energy on the adsorbate, so it may lack the Cu–Zr and Cu–I stretching against the surface, in which mostly the slab's lighter atom moves. Modes against the surface are rough, and those under 100 cm⁻¹ aren't listed.", "free_per_cm": [260, 259, 259, 161], "adsorbed_per_cm": [284, 182, 158, 156, 154, 138, 135, 105], "change_of_zero_point_energy_on_adsorption_eV": 0.0}, "other_relaxed_structures": [{"binding": "Its Zr is bonded to 4 Cu of the surface; 2 of its I are each bonded to 1 Cu of the surface; 1 of its I is bonded to 2 Cu of the surface; 1 of its I is bonded to 3 Cu of the surface.", "closest_bonds": ["adsorbate Zr (which had bonds to 4 I) to surface Cu, 2.41 Å", "adsorbate I (which had bonds to 1 Zr) to surface Cu, 2.69 Å"], "energy_from_the_same_zero_eV": -3.05}], "structure": {"about": "In Å, from the slab's nearest atom, with z along the outward normal.", "cell_ang": [[10.07, 0.0, 0.0], [-5.035, 8.721, 0.0], [0.0, 0.0, 27.0]], "adsorbate": ["Zr 0.02 -0.01 2.41", "I 1.45 2.39 3.05", "I -2.48 1.46 2.79", "I -1.40 -2.43 3.05", "I 2.53 -1.49 2.77"], "nearest_atoms_of_the_slab": ["Cu 0.00 0.00 0.00", "Cu 1.26 2.17 0.37", "Cu -1.25 -2.17 0.37", "Cu -1.27 2.18 0.29", "Cu 3.80 -2.19 0.28", "Cu 1.26 -2.19 0.28", "Cu -2.52 0.01 0.29", "Cu 2.52 0.00 0.27", "Cu -3.80 2.19 0.27", "Cu -2.52 -4.36 0.23", "Cu 3.78 2.18 0.23", "Cu -3.78 -2.19 0.24", "Cu 0.00 -4.37 0.23", "Cu 0.01 4.36 0.24", "Cu 2.52 -4.36 0.21", "Cu 5.04 0.00 0.21"]}}, "as_the_other_functionals_relaxed_it": {"rev-vdW-DF2": {"lattice_longer_by_percent": 1.3, "bond_from_its_Zr_to_Cu_ang": 2.43}, "vdW-DF2": {"lattice_longer_by_percent": 5.4, "binding": "Its Zr is bonded to 1 Cu of the surface; 4 of its I are each bonded to 1 Cu of the surface.", "bond_from_its_Zr_to_Cu_ang": 2.57}}, "orbital_levels_from_the_vacuum_eV": {"about": "An empty level within 1.2 eV of the vacuum is left out.", "r²SCAN+rVV10": {"free_adsorbate": {"highest_filled": -7.12, "lowest_empty": -3.61}}}, "runs_below": "They are those on the slab with its adsorbate, and any that ran out of memory. The references' had like inputs, and are left out with their warnings. The first steps were stopped after six on purpose, which the DFT code can call a failure.", "run_times": ["relaxations with a learned potential, and not DFT (69 atoms): 21 s on one shared H100.", "search for poses with the learned potential PET-MAD-S 1.6.0 and D3 (69 atoms): 1,075 s on 16 vCPUs (AMD EPYC).", "r²SCAN+rVV10 first steps from several poses in the DFT code, 3 runs (69 atoms): 404 to 645 s each on 8 vCPUs (AMD EPYC).", "r²SCAN+rVV10 relaxation (69 atoms): 75 s on 8 vCPUs (AMD EPYC).", "r²SCAN+rVV10 forces at displaced structures, for vibrations, in the DFT code (69 atoms): 5,767 s on 8 vCPUs (AMD EPYC).", "r²SCAN+rVV10 single point, 2 runs (69 atoms): 302 to 536 s each on 16 vCPUs (Intel Xeon).", "rev-vdW-DF2 relaxation (69 atoms): 126 s on 8 vCPUs (Intel Xeon).", "rev-vdW-DF2 single point (69 atoms): 62 s on 16 vCPUs (AMD EPYC).", "vdW-DF2 relaxation (69 atoms): 472 s on 8 vCPUs (AMD EPYC).", "vdW-DF2 single point (69 atoms): 91 s on 16 vCPUs (AMD EPYC)."]}